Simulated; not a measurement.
{"formula": "La3CrN5", "space_group": "I4/mcm", "property": "lattice thermal conductivity", "of": {"temperature_K": 300}, "method": {"name": "harmonic phonons by finite displacements in r²SCAN", "program": "Our DFT code for the forces and phonopy 4.13 for the interpolation, with our own scripts for the force constants and sums", "known_error": "In our tests of r²SCAN, 11 of 136 crystals with a measured structure had an imaginary mode, and in 7 crystals whose lowest mode was at 20i to 73i cm⁻¹, VASP's lay within 9 cm⁻¹ of it."}, "notes": ["Wavevectors q are in the reciprocal axes of the conventional cell."], "caution": "Some of these results are doubtful; see the notes after them.", "structure": {"cell": {"a": 6.866, "c": 11.27}, "sites": [["La", "4a", 0, 0, 0.25], ["La", "8h", 0.1749, 0.6749, 0], ["Cr", "4b", 0, 0.5, 0.25], ["N", "4c", 0, 0, 0], ["N", "16l", 0.1412, 0.6412, 0.3428]], "relaxed_in": "r²SCAN", "starting_structure": "a calculated one from the Alexandria database"}, "values": {"conductivity_W_per_m_K": null}, "ground_state": {"method": "r²SCAN", "program": "our DFT code", "energy_above_hull_meV_per_atom": 0, "magnetic_order": "none"}, "notes_on_the_results": {"notes": ["No conductivity was calculated, since the Boltzmann equation needs every phonon to be real.", "There are imaginary modes at 3 of the 4 wavevectors that were calculated. The lowest calculated mode is 108i cm⁻¹ at the zone-boundary point q = (0, 0, 1). It has 81% of its kinetic energy on N and 19% on La. N moves furthest. So the crystal would distort at 0 K, unless zero-point motion prevents it. Heat can make such a structure stable, which harmonic phonons can't show.", "The remaining notes are on the crystal's structure and ground state.", "At its size, the gap in r²SCAN is typically 20 to 40% too narrow, by our tests, and can be under half the real one."]}, "run_times": {"this_property": ["Our DFT code, r²SCAN single point (18 atoms, 6×6×6 k-mesh): 25 s on 4 vCPUs (AMD EPYC).", "Our DFT code, r²SCAN single point, 41 runs: from 28 s (18 atoms, 6×6×6 k-mesh) to 2.1 min (36 atoms, 108 k-points) on 16 vCPUs (AMD EPYC), summing to 49 min.", "Our DFT code, r²SCAN DFPT permittivity and Born charges with their ground state (18 atoms, 144 k-points, further k-points of its own for the field's response): 53 s on 16 vCPUs (AMD EPYC).", "phonopy, phonon spectrum and thermal properties from given force constants (18 atoms): 6 s on 4 vCPUs (AMD EPYC).", "phonopy, phonon density of states from given force constants (18 atoms): 3 s on 4 vCPUs (AMD EPYC).", "Together these used 13 vCPU-hours."]}}